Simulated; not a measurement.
{"formula": "BaSr2UO6", "space_group": "Pc", "property": "relaxed structure and formation energy", "method": {"name": "r²SCAN", "program": "dft", "known_error": "On compounds of Pa to Cm in our tests, with or without rVV10, it missed over 50 measured formation enthalpies by 0.07 to 0.08 eV per atom and 147 volumes by 2.2% on average. Its competing phases and elements may have used any of our builds. Put on one zero, their energies agreed within 0.13 meV per atom in nine of ten, but about one magnetic run in fifty ended in another state."}, "notes": ["The values with spin–orbit coupling rest on a further run, with no atom moved. All the others leave it out. With Pa to Cm we haven't tested the coupling's effect on the formation energy against measurement, and it can differ much between functionals and between programs.", "The hull is built from a list of measured and predicted phases of these elements, in the same method. Most of those were relaxed by a learned potential and then loosely by DFT, which in a few left the potential's cell as it was.", "In our tests the cohesive energies of Th to Cm missed by up to 1 eV per atom.", "A label such as Sr1 counts that element's sites, in the structure's order.", "The formation energy is relative to bcc Ba, fcc Sr (ferromagnetic in r²SCAN, unlike the real metal; the moments lower that metal by about 8 meV per Sr atom), α-U and O₂ molecules.", "Our list of phases has no other structure of this formula, so none was compared.", "The relaxed crystal is itself among the listed phases, one from the Materials Project.", "Uranium has no stable isotope, so this crystal is radioactive.", "Where empty 5f levels set the gap, that in r²SCAN can be far narrower than a hybrid functional's, and we haven't tested it against measurement.", "With spin–orbit coupling a gap in r²SCAN is usually too narrow, so it needn't be nearer the real one than the gap without."], "structure": {"cell": {"a": 6.131, "b": 6.283, "c": 10.663, "beta": 125.02}, "sites": [["Ba", "2a", 0, 0.2141, 0], ["Sr", "2a", 0.2582, 0.2448, 0.7487], ["Sr", "2a", 0.5201, 0.3011, 0.4943], ["U", "2a", 0.7607, 0.2496, 0.2513], ["O", "2a", 0.1015, 0.2111, 0.4758], ["O", "2a", 0.4413, 0.3026, 0.0243], ["O", "2a", 0.5355, 0.0716, 0.303], ["O", "2a", 0.631, 0.4885, 0.8147], ["O", "2a", 0.8656, 0.027, 0.6851], ["O", "2a", 0.983, 0.4418, 0.2062]], "relaxed_in": "r²SCAN", "before_relaxation": {"source": "a calculated one from the Materials Project", "space_group": "Pc", "cell": {"a": 6.19, "b": 6.319, "c": 10.779, "beta": 124.83}, "sites": [["Ba", "2a", 0, 0.2115, 0], ["Sr", "2a", 0.2554, 0.242, 0.7493], ["Sr", "2a", 0.5121, 0.2991, 0.5015], ["U", "2a", 0.7573, 0.255, 0.2501], ["O", "2a", 0.0894, 0.221, 0.4766], ["O", "2a", 0.4444, 0.2981, 0.0216], ["O", "2a", 0.5227, 0.088, 0.3009], ["O", "2a", 0.6279, 0.4658, 0.7949], ["O", "2a", 0.862, 0.0278, 0.691], ["O", "2a", 0.9894, 0.4368, 0.2068]]}}, "values": {"formation_energy_eV_per_atom": -3.338, "energy_above_hull_meV_per_atom": 11, "cohesive_energy_eV_per_atom": 6.15, "band_gap_eV": 2.52, "gap_is_direct": false, "least_direct_gap_eV": 2.54, "density_g_per_cm3": 6.38, "volume_Å3_per_atom": 16.82, "magnetic_order": "none", "formation_energy_with_spin_orbit_eV_per_atom": -3.366, "band_gap_with_spin_orbit_eV": 2.19, "least_direct_gap_with_spin_orbit_eV": 2.2, "dimensions_of_bonding": 3, "is_polar": true, "nearest_neighbours_Å": {"U–O": 2.07, "Sr–O": 2.46, "Ba–O": 2.62}, "neighbours": {"Ba": "8 O at 2.62 to 3.19 Å [2 more O at 3.62 to 3.70 Å]", "Sr1": "6 O (2 at 2.46, 2 at 2.49 and 2 at 2.50 Å) [SrO₆ octahedron, angles 82 to 96°]", "Sr2": "8 O at 2.52 to 3.29 Å [1 more O at 3.72 Å]", "U": "6 O at 2.07 to 2.11 Å [UO₆ octahedron, angles 85 to 94°]", "O1 and O2": "1 U at 2.09 to 2.10 Å, 2 Sr at 2.49 to 2.59 Å and 1 Ba at 2.63 to 2.79 Å", "O3 and O5": "1 U at 2.08 to 2.11 Å, 2 Sr at 2.46 to 2.58 Å and 2 Ba at 2.96 to 3.19 Å", "O4": "1 U at 2.10 Å, 3 Sr (1 at 2.49, 1 at 2.72 and 1 at 3.29 Å) and 1 Ba at 2.62 Å", "O6": "1 U at 2.07 Å, 3 Sr (1 at 2.46, 1 at 2.90 and 1 at 3.07 Å) and 1 Ba at 2.67 Å"}, "shortest_distances_of_other_pairs_Å": {"Sr–Sr": 3.57, "Sr–U": 3.61, "Ba–Sr": 3.61, "Ba–U": 3.63}, "lowest_mixture_of_other_formulas": [{"formula": "Ba2SrUO6", "space_group": "P2_1/c", "share_of_atoms": 0.5, "formation_energy_eV_per_atom": -3.345, "structure_is_from": "the Materials Project"}, {"formula": "Sr3UO6", "space_group": "R-3", "share_of_atoms": 0.5, "formation_energy_eV_per_atom": -3.353, "structure_is_by_analogy": true}], "energy_above_that_mixture_meV_per_atom": 11}, "notes_on_the_results": {"notes": ["DFT reaches this structure both by itself and after a learned potential has taken the relaxation's first steps. No distortion of lower symmetry was looked for, except any that an order of spins or orbitals brings, so the crystal may be unstable against one.", "Through its 8 O, Ba shares faces with 1 Sr and 1 U, edges with 6 Sr and 2 U, and corners with 4 Ba, 3 Sr and 1 U. Through its 6 O, Sr1 shares faces with 1 Ba and 1 Sr, edges with 2 Ba and 2 Sr, and corners with 1 Ba, 1 Sr (Sr–O–Sr 108°) and 6 U. Through its 8 O, Sr2 shares faces with 1 Sr and 1 U, edges with 4 Ba, 2 Sr and 2 U, and corners with 2 Ba, 5 Sr and 1 U. Through its 6 O, U shares faces with 1 Ba and 1 Sr, edges with 2 Ba and 2 Sr, and corners with 1 Ba and 7 Sr.", "The Sr₃UO₆ in the mixture lies 6 meV per atom below a measured form, which is in space group P2_1/c (COD 2001752).", "No moments survive from a start with parallel spins.", "The band gap is indirect, from Γ to the zone-boundary point k = (0.5, 0, 0). The least direct gap lies at Γ. Here k is in the reciprocal axes of the conventional cell."]}, "run_times": {"relaxation_and_ground_state": ["The learned potential PET-OMat, first guess at the structure, which DFT may not use (20 atoms): 7 s on 4 vCPUs (AMD EPYC).", "r²SCAN single point, 2 runs (20 atoms, 36 k-points, spin-polarised): 8 to 23 s each on 16 vCPUs.", "r²SCAN single point, 2 runs (20 atoms): 22 s (24 k-points) and 38 s (120 k-points) on 4 vCPUs.", "r²SCAN relaxation, 2 runs (20 atoms, 7 steps): 95 s (24 k-points) and 3.6 min (36 k-points) on 4 vCPUs (Intel Xeon).", "r²SCAN single point with band energies, 2 runs (20 atoms, 36 k-points): 16 s (bands at 35 k-points) and 33 s (bands at 85 k-points) on 16 vCPUs (Intel Xeon).", "r²SCAN single point with band energies (20 atoms, 36 k-points, bands at 10 k-points): 36 s on 4 vCPUs (Intel Xeon).", "r²SCAN+SOC single point with band energies, 2 runs (20 atoms, 24 k-points): 14 s (with a search for the band edges over many further k-points) and 28 s (bands at 13 k-points) on 16 vCPUs.", "Together these used 60 vCPU-minutes."]}}